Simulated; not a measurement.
{"formula": "RbAcVS4", "space_group": "P2_1/m", "property": "electric field gradients and quadrupole couplings", "method": {"name": "r²SCAN+rVV10", "program": "dft", "known_error": "In our tests on 74 crystals, none a known magnet or with a U, 83 quadrupole couplings lay typically 10% from the measured ones, but small ones can be far off, and in four salts with nearly degenerate d orbitals Fe's Mössbauer splittings were mostly 1.6 to 3 times too large."}, "notes": ["The gradients are for atoms at rest. Vzz is the tensor's principal value of largest size. A coupling is the size of eQVzz/h, for the isotope's tabulated quadrupole moment Q (Stone, IAEA, INDC(NDS)-0833, 2021). A site's number counts its element's sites in the structure's order.", "We haven't compared a gradient at Ac with measurement, so the known error doesn't cover it.", "The gradients are those of the magnetic state, whose order, uneven filling of the orbitals or slight distortion can give a site a gradient or an asymmetry that the structure's symmetry forbids. Where it makes a site's atoms differ, the largest is given. An NQR line leaves out the hyperfine field of that order, which would split it.", "The values leave out spin–orbit coupling.", "The remaining notes are on the crystal's structure and ground state.", "r²SCAN+rVV10 can choose the wrong magnetic order, or give one to a crystal that really has none."], "caution": "Some of these results are doubtful; see the notes after them.", "structure": {"cell": {"a": 6.892, "b": 6.702, "c": 8.973, "beta": 107.87}, "sites": [["Rb", "2e", 0.2278, 0.25, 0.4356], ["Ac", "2e", 0.2668, 0.25, 0.9481], ["V", "2e", 0.7165, 0.25, 0.8146], ["S", "2e", 0.8902, 0.25, 0.0654], ["S", "2e", 0.8995, 0.25, 0.6554], ["S", "4f", 0.5009, 0.0016, 0.2241]], "relaxed_in": "r²SCAN+rVV10", "starting_structure": "a calculated one from the Alexandria database"}, "values": {"sites": {"Rb": {"Vzz_1e21_V_per_m2": 1.54, "asymmetry": 0.12, "isotope": "87Rb", "quadrupole_coupling_size_MHz": 4.96, "highest_NQR_line_MHz": 2.49}, "Ac": {"Vzz_1e21_V_per_m2": 18.7, "asymmetry": 0.54}, "V": {"Vzz_1e21_V_per_m2": -8.43, "asymmetry": 0.27, "Vzz_axis": "at 51° to its shortest bond (to S)", "isotope": "51V", "quadrupole_coupling_size_MHz": 10.6, "highest_NQR_line_MHz": 2.25}, "S1": {"Vzz_1e21_V_per_m2": 2.66, "asymmetry": 1.0, "isotope": "33S", "quadrupole_coupling_size_MHz": 4.46, "highest_NQR_line_MHz": 2.57}, "S2": {"Vzz_1e21_V_per_m2": -1.45, "asymmetry": 0.39, "isotope": "33S", "quadrupole_coupling_size_MHz": 2.44, "highest_NQR_line_MHz": 1.25}, "S3": {"Vzz_1e21_V_per_m2": -2.15, "asymmetry": 0.47, "isotope": "33S", "quadrupole_coupling_size_MHz": 3.61, "highest_NQR_line_MHz": 1.87}}}, "ground_state": {"method": "r²SCAN+rVV10", "program": "dft", "energy_above_hull_meV_per_atom": 53, "magnetic_order": "antiferromagnetic"}, "notes_on_the_results": {"notes": ["By Löwdin's projections, V's d orbitals hold 3.68 electrons, and dxy + dx²−y² − (dxz + dyz)/2 − dz² is −0.52, with z along the axis of Vzz. These counts move charge from anions to cations, so they compare only between sites with like neighbours, and to about 0.03 electron. A positive imbalance makes Vzz more positive, but uneven p orbitals, which aren't counted, often outweigh it.", "Where the asymmetry is near 1, Vzz's sign and axis say little.", "The remaining notes are on the crystal's structure and ground state.", "The ground state's band edges weren't searched for again with spin–orbit coupling, so its gap with that may be too wide.", "Calculated moments can open a gap as narrow as this crystal's in one that is really a metal, as r²SCAN's do in TaSe₂, though a real gap may also be wider."]}, "run_times": {"this_property": ["r²SCAN+rVV10 single point with electric field gradients (28 atoms, 60 k-points, spin-polarised): 2.7 min on 16 vCPUs (Intel Xeon).", "r²SCAN+rVV10 single point (28 atoms, 60 k-points, spin-polarised): 99 s on 16 vCPUs (AMD EPYC).", "Together these used 69 vCPU-minutes."]}}